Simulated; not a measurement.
{"formula": "Ag2ZnI4", "space_group": "Pmn2_1", "property": "band gap under pressure", "method": {"name": "r²SCAN+rVV10, from cells of slightly less and more volume with the shape and atoms relaxed, at 0 K", "program": "dft", "known_error": "In our tests of r²SCAN on nine mostly stiff crystals without moments, the gap's dE/d ln V was on average 1.0 eV from the measured one and its dE/dP 7 meV per GPa, though a soft crystal's error per GPa can be many times that."}, "notes": ["The slopes leave out spin–orbit coupling, which can change them.", "The remaining notes are on the crystal's structure and ground state.", "r²SCAN+rVV10 puts Cu's and Ag's filled d levels too high, so such a compound's gap is typically 1 to 2 eV too narrow, and can close.", "With spin–orbit coupling a gap in r²SCAN+rVV10 is usually too narrow, so it needn't be nearer the real one than the gap without."], "caution": "Some of these results are doubtful; see the notes after them.", "structure": {"cell": {"a": 8.817, "b": 7.617, "c": 7.245}, "sites": [["Ag", "4b", 0.2451, 0.1829, 0], ["Zn", "2a", 0, 0.6758, 0.0072], ["I", "2a", 0, 0.3639, 0.1619], ["I", "2a", 0, 0.6407, 0.6486], ["I", "4b", 0.2525, 0.8264, 0.1117]], "relaxed_in": "r²SCAN+rVV10", "starting_structure": "a calculated one from the Materials Project"}, "values": {"gap_slope_with_pressure_meV_per_GPa": -22.5, "gap_slope_with_log_volume_eV": 0.41, "least_direct_gap_slope_with_log_volume_eV": 0.41, "hydrostatic_bulk_modulus_GPa": 18.2}, "ground_state": {"method": "r²SCAN+rVV10", "program": "dft", "energy_above_hull_meV_per_atom": 7, "band_gap_eV": 2.52, "band_gap_with_spin_orbit_eV": 2.28, "magnetic_order": "none"}, "notes_on_the_results": {"notes": ["With 2% less and more volume (steps of 0.02 in ln V), and the shape and atoms relaxed, the pressure changes by +0.39 and −0.34 GPa, which is a bulk modulus of 18.2 GPa. Each 1% of volume changes a by 0.61%, b by 0.18% and c by 0.21%.", "The r²SCAN+rVV10 gap changes by −9 meV when squeezed and by +8 meV when stretched, so dE/d ln V is 0.41 eV and dE/dP is −22.5 meV per GPa.", "The gap stays direct, so the least direct gap has nearly the same slope.", "A slope of under 1 eV in the volume is within the method's error, so even its sign is unsure."]}, "run_times": {"this_property": ["r²SCAN+rVV10 relaxation in a fixed cell, 6 runs (14 atoms, 96 k-points): from 23 s (1 step) to 58 s (5 steps) on 16 vCPUs (AMD EPYC), summing to 4.0 min.", "r²SCAN+rVV10 single point with band energies, 3 runs (14 atoms, 24 k-points): from 13 s (bands at 33 k-points) to 26 s (bands at 30 k-points) on 16 vCPUs, summing to 54 s.", "Together these used 78 vCPU-minutes."]}}